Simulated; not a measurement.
{"formula": "CaSbF5", "space_group": "C2/c", "property": "band gap", "method": {"name": "HSE06, without phonons or spin–orbit coupling, but for the values that name the coupling", "program": "dft"}, "notes": ["The change that spin–orbit coupling makes to the gap is from HSE06 made self-consistent with it."], "values": {"band_gap_eV": 5.83, "gap_type": "direct", "valence_top_at": "Γ", "conduction_bottom_at": "Γ", "least_direct_gap_eV": 5.83, "band_gap_with_spin_orbit_eV": 5.8, "least_direct_gap_with_spin_orbit_eV": 5.8}, "structure": {"cell": {"a": 9.031, "b": 7.194, "c": 8.347, "beta": 112.05}, "sites": [["Ca", "4a", 0, 0, 0], ["Sb", "4e", 0, 0.4989, 0.25], ["F", "4e", 0, 0.0827, 0.25], ["F", "8f", 0.0348, 0.3127, 0.5942], ["F", "8f", 0.2348, 0.4404, 0.8953]], "relaxed_in": "r²SCAN", "starting_structure": "a calculated one from the Alexandria database"}, "ground_state": {"method": "r²SCAN", "program": "dft", "energy_above_hull_meV_per_atom": 80, "band_gap_eV": 4.88, "band_gap_with_spin_orbit_eV": 4.84, "magnetic_order": "none"}, "notes_on_the_results": {"notes": ["The remaining notes are on the crystal's structure and ground state.", "Another structure of this formula, one from the Materials Project in space group Cmcm, lies 69 meV per atom below the crystal."], "on_the_method": {"known_error": "In our tests on ten ionic halides to which it gave 4 to 6 eV, HSE06 was 1.1 to 2.6 eV narrower than the measured band gap."}}, "run_times": {"this_property": ["HSE06 single point with band energies (14 atoms, 30 k-points, bands at 5 k-points): 18 s on 16 vCPUs (AMD EPYC).", "HSE06 single point (14 atoms, 16 k-points): 9 s on 16 vCPUs (AMD EPYC).", "HSE06+SOC single point (14 atoms, 16 k-points): 47 s on 16 vCPUs (AMD EPYC).", "Together these used 20 vCPU-minutes."]}}